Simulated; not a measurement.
{"step": "Al(iPr-amd)I* → Al(iPr-amd)* + I*", "abbreviations": {"iPr-amd": "N,N'-diisopropylacetamidinate, C8H17N2"}, "face": "η₂-CuAl(001)", "about": "Part of a network of reactions for the thermal atomic layer deposition of CuAl on itself. The slab was cut from the crystal at rev-vdW-DF2's lattice (a = 12.064, b = 4.085, c = 6.914 Å), and is 11.3 Å thick, with its lowest 70% of atoms held and Al and Cu outermost. That cell is monoclinic, with β = 124.9°. In rev-vdW-DF2 it had the lowest surface energy of 43 endings of 6 low-index faces that aren't polar, each in its smallest cell, at chemical potentials midway between those of the film's equilibria with its two neighbouring solids. In rev-vdW-DF2's tests of this slab with Cl, CO and an adatom, a finer k-mesh than the energies' moved an energy of adsorption by up to 0.02 eV (1.6%), a wider cell (where the site was the same) by 0.01 eV (1.1%), and more held layers by 0.05 eV (3.6%), where the percentages are of those energies' mean size. The film is taken to be this form of the crystal, though it may grow in another, or be amorphous.", "method": "Plane-wave PAW DFT in our DFT code. rev-vdW-DF2 made the structures and vibrations, from starts that learned potentials proposed, and r²SCAN+rVV10, optB88-vdW and RPBE are single points on those structures. optB88-vdW is close kin to rev-vdW-DF2, so their agreement shows little, and RPBE has no dispersion, so it binds large fragments too weakly. A star marks what is adsorbed. Each fragment is alone in its cell on a clean face, where a film that grows is crowded and rough. Energies are electronic, with no zero-point energy unless they say so. The slab is Al72Cu66, with its lowest 96 atoms held, in a cell of 1.48 nm² by 30 Å, with a dipole correction. Its k-mesh is 2×2 shifted for structures and 3×3 shifted for energies, which are extrapolated from a Gaussian smearing of 0.2 eV. Each energy had a search for lower electronic states. rev-vdW-DF2's also tested for a magnet, and the other methods have spin only where it found one. Wavenumbers are with the slab held still, so by the reduced mass the stretch of a bond to one of its atoms is too low, by up to about half where that atom is much the lighter. Reactants and products are each at their lowest found, and apart, from runs that aren't among those timed here. Atoms count as bonded within 1.22 times the sum of their covalent radii plus 0.1 Å, and hollows of different stacking aren't told apart.", "search": "The learned potential PET-MAD began 18 scans and 40 guesses with the bonds half made, and refined the lowest, which it also tried at 24 other places. Another learned potential climbed from 32 copies of the lowest tops. DFT tried 4 of the lowest paths, and a lower one may exist. Moves between sites and conformers are taken to be faster than the step. One calculator jumped between all these structures, which is the likely cause of any warning on its trajectory's energy.", "known_errors": ["Against 15 barriers of small molecules on Ru, Rh, Ir and NiAl, derived from measurements (three are those of functionals that match molecular beams, one of them RPBE), the mean absolute error was 0.41 eV (46% of the mean size) in rev-vdW-DF2, 0.50 (55%) in r²SCAN+rVV10, 0.35 (39%) in optB88-vdW and 0.16 (18%) in RPBE. On average rev-vdW-DF2 put the 7 from the gas 0.56 eV (77%) too low, the 5 splittings on the surface 0.29 eV (31%) too low and the 3 recombinations 0.28 eV (22%) too high. In rev-vdW-DF2, 29 differences between them of over 0.2 eV (0.87 on average) were 58% off, and 86% had the right sign. So rev-vdW-DF2 missed our pass mark (0.2 eV and 25%, with differences under 50% off and 85% right in sign). RPBE met it. Trends between faces are barely tested. No measured case had a halogen, a precursor or a large ligand, or was on Mo or a silicide.", "In all 26 whole reactions that were checked against tabulated enthalpies (of metal halides, carbonyls and RuO₄), all four methods put the way from the gaseous precursor to the film too far uphill, by a mean 1.6 to 1.9 eV a molecule (47% to 57% of the mean size). Their spread doesn't show this error, and how it's shared among the steps is unknown.", "A random 162 steps were searched again on PET-MAD alone, about three times as hard and from another seed. In rev-vdW-DF2 its top was over 0.1 eV lower (about 14% of a typical barrier) in 24, and that much higher in 11. Only 10 of the lower ones were converged saddles that lead to the products, and those were at most 0.5 eV lower.", "As a test of the program alone, VASP made r²SCAN+rVV10 single points on the same structures for 1099 steps of smaller fragments without spin. Its barriers differed from our DFT code's by a mean 0.004 eV (0.6% of their mean size), and by at most 0.03."], "outcome": "The top is a saddle that was converged on DFT's forces, with a negative curvature along its mode. DFT relaxations from its two sides gave the structures before and after it. Those could stop at 0.05 eV/Å, so either may be a shelf and no true minimum.", "top_above_the_reactants_eV": {"rev-vdW-DF2": 0.46, "r²SCAN+rVV10": 0.63, "optB88-vdW": 0.46, "RPBE": 0.51, "range": "0.17 eV, 33% of their mean size (0.17 eV without RPBE)"}, "reaction_energy_eV": {"rev-vdW-DF2": 0.51, "r²SCAN+rVV10": 0.68, "optB88-vdW": 0.57, "RPBE": 0.04, "range": "0.64 eV, 142% of their mean size (0.17 eV without RPBE)", "signs": "agree"}, "rates": {"about": "By transition-state theory, at kT/h over the highest in free energy of the top and the two sides, with no tunnelling, diffusion or count of equivalent paths. Where two fragments meet, a constant is per site, and is to be multiplied by both coverages. The adsorbate's atoms vibrate harmonically on a rigid slab, with imaginary modes and those under 50 cm⁻¹ raised to that, which understates the entropy of what is loosely bound.", "°C": [200, 300, 400], "forward": {"rev-vdW-DF2_zero_point_change_to_the_top_eV": -0.03, "rev-vdW-DF2_prefactor_over_the_top_at_300_°C_per_s": "4.4e+12", "log10_rate_constant_per_s": {"rev-vdW-DF2": [8.1, 8.9, 9.5], "r²SCAN+rVV10": [6.2, 7.3, 8.1], "optB88-vdW": [8.0, 8.9, 9.4], "RPBE": [7.4, 8.4, 9.0], "range": [1.9, 1.6, 1.4], "range_without_RPBE": [1.9, 1.6, 1.4]}}, "backward": {"rev-vdW-DF2_zero_point_change_to_the_top_eV": -0.03, "rev-vdW-DF2_prefactor_over_the_top_at_300_°C_per_s": "2.4e+10", "log10_rate_constant_per_s": {"rev-vdW-DF2": [11.3, 11.1, 11.0], "r²SCAN+rVV10": [11.3, 11.1, 11.0], "optB88-vdW": [11.9, 11.6, 11.4], "RPBE": [5.7, 6.5, 7.0], "range": [6.2, 5.1, 4.4], "range_without_RPBE": [0.6, 0.5, 0.4]}}}, "in_rev-vdW-DF2": {"apart": {"Al(iPr-amd)I*": "Al to 2 Al and 1 Cu; C to 1 Al; N to 1 Al (×2)", "Al(iPr-amd)*": "Al to 3 Al and 2 Cu; N to 1 Al", "I*": "I to 2 Al"}, "along_the_path": {"before": {"eV_against_the_top_on_the_structures_mesh": -0.45, "parting_Al1–I29_Å": 2.56, "bonded": "Al to 2 Al and 1 Cu; C to 1 Al; N to 1 Al (×2)"}, "top": {"eV_against_the_top_on_the_structures_mesh": 0.0, "parting_Al1–I29_Å": 3.34, "bonded": "Al to 2 Al and 1 Cu; C to 1 Al; N to 1 Al (×2); I to 1 Al"}, "after": {"eV_against_the_top_on_the_structures_mesh": -0.08, "parting_Al1–I29_Å": 4.0, "bonded": "Al to 2 Al and 1 Cu; C to 1 Al; N to 1 Al (×2); I to 2 Al"}}, "at_the_top": {"bonds_to_the_slab_Å": {"Al1–Cu(s)": [2.3], "Al1–Al(s)": [2.76, 2.87], "C6–Al(s)": [2.12], "N7–Al(s)": [2.05], "N18–Al(s)": [2.07], "I29–Al(s)": [2.75]}, "own_bonds_Å": {"Al1–C6": 2.52, "C2–C6": 1.52, "Al1–N7": 1.97, "C6–N7": 1.55, "N7–C8": 1.5, "C8–C10": 1.53, "C8–C14": 1.53, "Al1–N18": 1.96, "C6–N18": 1.56, "N18–C19": 1.5, "C19–C21": 1.53, "C19–C25": 1.53}, "bader_charge_e": -1.44, "bader_charges_e": {"Al1": 1.68, "C2": 0.01, "C6": -0.08, "N7": -1.46, "C8": 0.33, "C10": -0.0, "C14": 0.0, "N18": -1.46, "C19": 0.33, "C21": -0.0, "C25": 0.0, "I29": -0.7}, "work_function_eV": {"clean": 4.1, "with_it": 3.58}, "d_band_centre_of_the_bonded_atoms_when_clean_eV": -3.42, "largest_move_of_a_slab_atom_Å": 0.53, "wavenumbers_cm-1": "29i 30 68 81 90 93 105 117 127 151 163 199 215 230 238 249 257 264 284 306 307 330 351 369 392 418 420 445 501 561 582 667 681 724 831 847 900 904 919 922 931 951 1017 1038 1056 1089 1100 1117 1128 1153 1159 1303 1306 1312 1315 1339 1343 1362 1365 1365 1416 1419 1424 1427 1433 1437 1439 1443 1452 1454 2895 2898 2902 2913 2918 2942 2946 2959 2975 2984 2987 2991 2998 3005 3008 3009 3020", "structure_Å": "Al1 0.00 0.00 1.97; C2 -3.40 -1.00 3.14; H3 -4.27 -0.34 3.04; H4 -3.78 -2.03 3.06; H5 -3.00 -0.87 4.17; C6 -2.42 -0.72 2.01; N7 -1.83 0.72 2.06; C8 -2.25 1.62 3.20; H9 -2.38 0.98 4.09; C10 -3.55 2.37 2.94; H11 -3.41 3.12 2.15; H12 -3.87 2.90 3.85; H13 -4.37 1.70 2.63; C14 -1.12 2.61 3.52; H15 -0.19 2.09 3.80; H16 -1.42 3.26 4.35; H17 -0.90 3.25 2.65; N18 -1.13 -1.60 2.09; C19 -1.06 -2.64 3.17; H20 -1.54 -2.22 4.06; C21 -1.78 -3.94 2.81; H22 -2.80 -3.78 2.45; H23 -1.84 -4.60 3.70; H24 -1.22 -4.49 2.04; C25 0.39 -2.94 3.54; H26 0.42 -3.73 4.30; H27 0.90 -2.05 3.94; H28 0.96 -3.29 2.66; I29 3.22 -0.38 2.76; Cu(s) 0.58 0.24 -0.24; Al(s) -1.61 1.60 0.23; Al(s) -0.38 -2.10 0.23; Al(s) -3.50 -1.08 0.23; Al(s) 2.62 -1.11 0.17"}}, "notes": ["Whatever has over nine atoms other than H is in a wider cell than the rest. Each energy is taken against its own cell's clean slab.", "In rev-vdW-DF2, r²SCAN+rVV10, optB88-vdW the top lies below the reactants or the products, so the barrier is only the rise to the higher of those."], "run_times": ["a search for a fragment's poses with the learned potential PET-MAD (167 atoms): 1,777 s on 16 vCPUs (AMD EPYC).", "a search for a step's saddles with the learned potential PET-MAD (167 atoms): 1,082 s on 16 vCPUs (Intel Xeon).", "rev-vdW-DF2 search for a saddle and its ends in our DFT code, with the learned potential PET-MAD choosing the steps, 2 runs (167 atoms): 805 to 6,047 s each on 16 vCPUs (AMD EPYC, Intel Xeon).", "rev-vdW-DF2 relaxation of a slab in our DFT code (138 atoms): 83 s on 16 vCPUs (AMD EPYC).", "rev-vdW-DF2 single point on a slab in our DFT code, with a search for lower electronic states, 3 runs (138 to 167 atoms): 58 to 892 s each on 16 vCPUs (AMD EPYC, Intel Xeon).", "r²SCAN+rVV10 single point on a slab in our DFT code, with a search for lower electronic states, 2 runs (138 to 167 atoms): 311 to 566 s each on 16 vCPUs (AMD EPYC).", "optB88-vdW single point on a slab in our DFT code, with a search for lower electronic states, 2 runs (138 to 167 atoms): 87 to 238 s each on 16 vCPUs (AMD EPYC, Intel Xeon).", "RPBE single point on a slab in our DFT code, with a search for lower electronic states, 2 runs (138 to 167 atoms): 82 to 166 s each on 16 vCPUs (AMD EPYC, Intel Xeon).", "searches for saddles and their ends with a learned potential, and not DFT (167 atoms): 28 s on one shared H100.", "rev-vdW-DF2 force constants of an adsorbate by finite differences in our DFT code, 5 runs (167 atoms): 1,077 to 5,032 s each on 16 vCPUs (AMD EPYC, Intel Xeon)."]}